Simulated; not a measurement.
{"formula": "MgZrTa", "space_group": "Cmme", "property": "electric field gradients and quadrupole couplings", "method": {"name": "r²SCAN", "program": "dft", "known_error": "In our tests on 74 crystals, 83 quadrupole couplings of various elements lay typically 10% from the measured ones, and within 25% four times in five, though small ones can be far off."}, "notes": ["The gradients are for atoms at rest. Vzz is the tensor's principal value of largest size. A coupling is the size of eQVzz/h, for the isotope's tabulated quadrupole moment Q (Stone, IAEA, INDC(NDS)-0833, 2021).", "Spin–orbit coupling is left out, which can move the gradients at and beside Ta. In our tests it moved some heavy elements' by next to nothing, and Bi's in Bi₂Se₃ by over half."], "caution": "Some of these results are doubtful; see the notes after them.", "values": {"sites": {"Mg": {"Vzz_1e21_V_per_m2": -0.74, "asymmetry": 0.52, "Vzz_axis": "along c", "isotope": "25Mg", "quadrupole_coupling_size_MHz": 3.55, "highest_NQR_line_MHz": 1.02}, "Zr": {"Vzz_1e21_V_per_m2": 6.26, "asymmetry": 0.39, "isotope": "91Zr", "quadrupole_coupling_size_MHz": 26.6, "highest_NQR_line_MHz": 7.77}, "Ta": {"Vzz_1e21_V_per_m2": -14.2, "asymmetry": 0.99, "isotope": "181Ta", "quadrupole_coupling_size_MHz": 1085, "highest_NQR_line_MHz": 208}}}, "structure": {"cell": {"a": 3.527, "b": 4.838, "c": 14.689}, "sites": [["Mg", "4g", 0, 0.25, 0.0869], ["Zr", "4g", 0, 0.25, 0.7312], ["Ta", "4g", 0, 0.25, 0.4269]], "relaxed_in": "r²SCAN", "starting_structure": "a calculated one from the Alexandria database"}, "ground_state": {"method": "r²SCAN", "program": "dft", "energy_above_hull_meV_per_atom": 78, "magnetic_order": "none"}, "notes_on_the_results": {"notes": ["At Zr and Ta, a coarser mesh of k-points may change the gradient by up to a quarter, or by 0.04 × 10²¹ V/m² where it is small.", "Where the asymmetry is near 1, Vzz's sign and axis say little."]}, "run_times": {"this_property": ["r²SCAN single point with electric field gradients, 2 runs (6 atoms): 12 s (3,072 k-points) and 13 s (1,936 k-points) on 16 vCPUs."]}}